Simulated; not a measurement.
{"formula": "Ca2Pt3Ge2", "space_group": "C2/m", "property": "plasma frequency and Fermi velocity", "method": {"name": "r²SCAN", "program": "The DFT code and BoltzTraP2 26.3.1", "known_error": "In our tests on 28 metals, its plasma frequencies missed the measured ones by 13% in the median and were mostly too high, most of all in the magnets Fe and FeSn, at 1.7 and 2.6 times the measured."}, "notes": ["BoltzTraP2 interpolated the bands from 1113 irreducible k-points. The sums over the Fermi surface are at 300 K, without spin–orbit coupling. The plasma frequency is Drude's, unscreened. All electrons are taken to have one mean free path λ, which isn't calculated. Correlations that make electrons heavier are left out."], "structure": {"cell": {"a": 10.691, "b": 3.904, "c": 7.138, "beta": 115.81}, "sites": [["Ca", "4i", 0.3743, 0, 0.2348], ["Pt", "2a", 0, 0, 0], ["Pt", "4i", 0.123, 0, 0.4367], ["Ge", "4i", 0.3462, 0, 0.7682]], "relaxed_in": "r²SCAN", "starting_structure": "a calculated one from the Alexandria database"}, "values": {"plasma_frequency_eV": 3.6, "rms_fermi_velocity_1e5_m_per_s": 5.12, "resistivity_times_mean_free_path_1e-16_ohm_m2": 21.3, "lowest_plasma_frequency_eV": 2.02, "highest_plasma_frequency_eV": 4.65, "resistivity_times_mean_free_path_along_best_axis_1e-16_ohm_m2": 13.1, "resistivity_times_mean_free_path_along_worst_axis_1e-16_ohm_m2": 51.4}, "ground_state": {"method": "r²SCAN", "program": "dft", "energy_above_hull_meV_per_atom": 97, "magnetic_order": "none"}, "notes_on_the_results": {"notes": ["The plasma frequency is 4.65 eV along b, 3.63 at 22° from the normal to the ab plane and 2.02 at 3° from [10−1], with a root mean square of 3.60. On their own k-mesh, these sums have 0.36 states per eV and atom at the Fermi level.", "The resistivity times λ is 13.1 × 10⁻¹⁶ Ω m² along b, 22.2 at 24° from [101] and 51.4 along [10−1], with a harmonic mean of 21.3."]}, "run_times": {"this_property": ["r²SCAN single point with band energies, 5 runs (7 atoms, 360 k-points): from 10 s (bands at 164 k-points) to 19 s (bands at 1,113 k-points) on 16 vCPUs (AMD EPYC), summing to 68 s.", "BoltzTraP2, band interpolation and Boltzmann transport, 3 runs (7 atoms, 4 bands): from 4 s (164 irreducible k-points) to 8 s (1,113 irreducible k-points) on 4 vCPUs (Intel Xeon), summing to 17 s.", "Together these used 19 vCPU-minutes."]}}